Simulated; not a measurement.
{"formula": "HfFeIrGa", "space_group": "F-43m", "property": "magnetic moments under pressure", "method": {"name": "r²SCAN, from cells of slightly less and more volume with the shape and atoms relaxed, at 0 K", "program": "dft", "known_error": "In our tests of r²SCAN on three strongly magnetic metals, the net moment's fall with pressure was within 12% of the measured one in two of them, but three times too small in YFe₂, and in 29 crystals whose d ln m/d ln V was 1 or more, another meta-GGA found no magnetic order in half, and typically differed by a factor of two in the rest."}, "notes": ["The values leave out spin–orbit coupling.", "The remaining notes are on the crystal's structure and ground state.", "r²SCAN puts the magnetic metals Cr, Fe and Co too low in energy beside many of their compounds, so one that has been made can seem unstable, most of all where that element is among its competing phases."], "caution": "The crystal's structure or ground state is in some doubt; see the notes after the results.", "values": {"log_moment_slope_with_log_volume": 6.39, "hydrostatic_bulk_modulus_GPa": 188}, "structure": {"cell": {"a": 6.168}, "sites": [["Hf", "4a", 0, 0, 0], ["Fe", "4c", 0.25, 0.25, 0.25], ["Ir", "4d", 0.75, 0.75, 0.75], ["Ga", "4b", 0.5, 0.5, 0.5]], "relaxed_in": "r²SCAN", "starting_structure": "a calculated one from the Open Quantum Materials Database"}, "ground_state": {"method": "r²SCAN", "program": "dft", "energy_above_hull_meV_per_atom": 151, "magnetic_order": "antiferromagnetic"}, "notes_on_the_results": {"notes": ["With 2% less and more volume (steps of 0.02 in ln V), and the shape and atoms relaxed, in the same magnetic order, the pressure changes by +3.96 and −3.56 GPa, which is a bulk modulus of 188 GPa.", "The integral of the spin density's size, which is 0.34 μB per atom, changes by −12.90% when squeezed and by +12.65% when stretched, so d ln m/d ln V is 6.39.", "The remaining notes are on the crystal's structure and ground state.", "Only some starts reach its moments, and DFT often gives such a metal moments that the real one lacks, so this one's may not be real.", "Spin–orbit coupling takes the ground state's density of states at the Fermi level from 0.04 to 0.09 per eV per atom."]}, "run_times": {"this_property": ["r²SCAN relaxation in a fixed cell, 5 runs (8 atoms, 864 k-points, spin-polarised): from 19 s (2 steps) to 28 s (3 steps) on 16 vCPUs (AMD EPYC), summing to 1.9 min."]}}